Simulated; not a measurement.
{"step": "MoO(OH)N* → MoON* + OH*", "face": "β-Mo₂N(001)", "about": "Part of a network of reactions for the thermal atomic layer deposition of Mo2N on itself. The slab was cut from the crystal at rev-vdW-DF2's lattice (a = 4.244, c = 7.987 Å), and is 10.3 Å thick, with its lowest 67% of atoms held and Mo and N outermost. In rev-vdW-DF2 it had the lowest surface energy of 12 endings with the film's own formula, of 8 low-index faces that aren't polar, each in its smallest cell. In rev-vdW-DF2's tests of this slab with Cl, CO and an adatom, a finer k-mesh than the energies' moved an energy of adsorption by up to 0.03 eV (1.3%), a wider cell (where the site was the same) by 0.01 eV (0.4%), and more held layers by 0.01 eV (0.6%), where the percentages are of those energies' mean size. In rev-vdW-DF2 3.5% of the bulk crystal's phonon modes are imaginary, down to 125i cm⁻¹, so it may distort, though this slab didn't. By that functional's static energies this ending would take up more N wherever the film is stable, so a lone fragment here binds to a face that would probably be partly covered. Vibrations are taken on a rigid slab, so by the reduced mass the stretch of a bond to one of its N, other than H's, can be a quarter or more too low. The film is taken to be this form of the crystal, though it may grow in another, or be amorphous.", "method": "Plane-wave PAW DFT in our DFT code. rev-vdW-DF2 made the structures and vibrations, from starts that learned potentials proposed, and r²SCAN+rVV10, optB88-vdW and RPBE are single points on those structures. optB88-vdW is close kin to rev-vdW-DF2, so their agreement shows little, and RPBE has no dispersion, so it binds large fragments too weakly. A star marks what is adsorbed. Each fragment is alone in its cell on a clean face, where a film that grows is crowded and rough. Energies are electronic, with no zero-point energy unless they say so. The slab is Mo72N36, with its lowest 72 atoms held, in a cell of 1.08 nm² by 25 Å, with a dipole correction. Its k-mesh is 2×2 shifted for structures and 3×3 shifted for energies, which are extrapolated from a Gaussian smearing of 0.2 eV. Each energy had a search for lower electronic states. rev-vdW-DF2's also tested for a magnet, and the other methods have spin only where it found one. Wavenumbers are with the slab held still, so by the reduced mass the stretch of a bond to one of its atoms is too low, by up to about half where that atom is much the lighter. Reactants and products are each at their lowest found, and apart, from runs that aren't among those timed here. Atoms count as bonded within 1.22 times the sum of their covalent radii plus 0.1 Å, and hollows of different stacking aren't told apart.", "search": "The learned potential PET-MAD began 18 scans and 40 guesses with the bonds half made, and refined the lowest, which it also tried at 24 other places. Another learned potential climbed from 32 copies of the lowest tops. DFT tried 3 of the lowest paths, and a lower one may exist. Moves between sites and conformers are taken to be faster than the step. One calculator jumped between all these structures, which is the likely cause of any warning on its trajectory's energy.", "known_errors": ["Against 15 barriers of small molecules on Ru, Rh, Ir and NiAl, derived from measurements (three are those of functionals that match molecular beams, one of them RPBE), the mean absolute error was 0.41 eV (46% of the mean size) in rev-vdW-DF2, 0.50 (55%) in r²SCAN+rVV10, 0.35 (39%) in optB88-vdW and 0.16 (18%) in RPBE. On average rev-vdW-DF2 put the 7 from the gas 0.56 eV (77%) too low, the 5 splittings on the surface 0.29 eV (31%) too low and the 3 recombinations 0.28 eV (22%) too high. In rev-vdW-DF2, 29 differences between them of over 0.2 eV (0.87 on average) were 58% off, and 86% had the right sign. So rev-vdW-DF2 missed our pass mark (0.2 eV and 25%, with differences under 50% off and 85% right in sign). RPBE met it. Trends between faces are barely tested. No measured case had a halogen, a precursor or a large ligand, or was on Mo or a silicide.", "In all 26 whole reactions that were checked against tabulated enthalpies (of metal halides, carbonyls and RuO₄), all four methods put the way from the gaseous precursor to the film too far uphill, by a mean 1.6 to 1.9 eV a molecule (47% to 57% of the mean size). Their spread doesn't show this error, and how it's shared among the steps is unknown.", "A random 162 steps were searched again on PET-MAD alone, about three times as hard and from another seed. In rev-vdW-DF2 its top was over 0.1 eV lower (about 14% of a typical barrier) in 24, and that much higher in 11. Only 10 of the lower ones were converged saddles that lead to the products, and those were at most 0.5 eV lower.", "As a test of the program alone, VASP made r²SCAN+rVV10 single points on the same structures for 1099 steps of smaller fragments without spin. Its barriers differed from our DFT code's by a mean 0.004 eV (0.6% of their mean size), and by at most 0.03."], "outcome": "The top is a saddle that was converged on DFT's forces, with a negative curvature along its mode. DFT relaxations from its two sides gave the structures before and after it. Those could stop at 0.05 eV/Å, so either may be a shelf and no true minimum.", "top_above_the_reactants_eV": {"rev-vdW-DF2": 1.09, "r²SCAN+rVV10": 1.09, "optB88-vdW": 1.07, "RPBE": 1.34, "range": "0.27 eV, 24% of their mean size (0.02 eV without RPBE)"}, "reaction_energy_eV": {"rev-vdW-DF2": 0.7, "r²SCAN+rVV10": 0.73, "optB88-vdW": 0.69, "RPBE": 0.97, "range": "0.28 eV, 36% of their mean size (0.04 eV without RPBE)", "signs": "agree"}, "rates": {"about": "By transition-state theory, at kT/h over the highest in free energy of the top and the two sides, with no tunnelling, diffusion or count of equivalent paths. Where two fragments meet, a constant is per site, and is to be multiplied by both coverages. The adsorbate's atoms vibrate harmonically on a rigid slab, with imaginary modes and those under 50 cm⁻¹ raised to that, which understates the entropy of what is loosely bound.", "°C": [200, 300, 400], "forward": {"rev-vdW-DF2_zero_point_change_to_the_top_eV": -0.01, "rev-vdW-DF2_prefactor_over_the_top_at_300_°C_per_s": "1.9e+12", "log10_rate_constant_per_s": {"rev-vdW-DF2": [0.8, 2.8, 4.2], "r²SCAN+rVV10": [0.8, 2.8, 4.2], "optB88-vdW": [0.9, 2.9, 4.3], "RPBE": [-1.9, 0.6, 2.3], "range": [2.8, 2.3, 2.0], "range_without_RPBE": [0.1, 0.1, 0.1]}}, "backward": {"rev-vdW-DF2_zero_point_change_to_the_top_eV": -0.02, "rev-vdW-DF2_prefactor_over_the_top_at_300_°C_per_s": "6.0e+12", "log10_rate_constant_per_s": {"rev-vdW-DF2": [8.8, 9.5, 10.0], "r²SCAN+rVV10": [9.2, 9.9, 10.3], "optB88-vdW": [9.0, 9.7, 10.2], "RPBE": [9.0, 9.7, 10.2], "range": [0.4, 0.4, 0.3], "range_without_RPBE": [0.4, 0.4, 0.3]}}}, "in_rev-vdW-DF2": {"apart": {"MoO(OH)N*": "Mo to 4 Mo; N to 2 Mo; O to 1 Mo", "MoON*": "Mo to 4 Mo; N to 2 Mo; O to 1 Mo", "OH*": "O to 2 Mo"}, "along_the_path": {"before": {"eV_against_the_top_on_the_structures_mesh": -0.87, "parting_Mo1–O3_Å": 2.03, "bonded": "Mo to 4 Mo; N to 2 Mo; O to 1 Mo (×2)"}, "top": {"eV_against_the_top_on_the_structures_mesh": 0.0, "parting_Mo1–O3_Å": 2.49, "bonded": "Mo to 4 Mo; N to 2 Mo; O to 2 Mo; O to 1 Mo"}, "after": {"eV_against_the_top_on_the_structures_mesh": -0.23, "parting_Mo1–O3_Å": 3.31, "bonded": "Mo to 4 Mo; N to 2 Mo; O to 2 Mo; O to 1 Mo"}}, "at_the_top": {"bonds_to_the_slab_Å": {"Mo1–Mo(s)": [2.48, 2.71, 3.0, 3.35], "N2–Mo(s)": [2.1, 2.11], "O3–Mo(s)": [2.23, 2.52], "O5–Mo(s)": [2.02]}, "own_bonds_Å": {"Mo1–N2": 1.82, "Mo1–O3": 2.49, "O3–H4": 0.98, "Mo1–O5": 1.85}, "bader_charge_e": -1.49, "bader_charges_e": {"Mo1": 1.3, "N2": -1.18, "O3": -1.14, "H4": 0.52, "O5": -0.99}, "work_function_eV": {"clean": 4.15, "with_it": 4.23}, "d_band_centre_of_the_bonded_atoms_when_clean_eV": -0.31, "largest_move_of_a_slab_atom_Å": 0.39, "wavenumbers_cm-1": "182i 120 128 173 182 235 311 350 406 435 668 680 740 767 3479", "structure_Å": "Mo1 0.00 0.00 1.70; N2 -1.76 -0.29 1.33; O3 2.09 1.35 1.60; H4 2.53 0.51 1.88; O5 0.98 -1.56 1.82; Mo(s) -2.19 -1.65 -0.22; Mo(s) 0.91 1.17 -0.28; Mo(s) -2.04 1.12 -0.19; Mo(s) 0.73 -1.82 -0.17; Mo(s) 3.81 1.30 -0.25"}}, "run_times": ["a search for a fragment's poses with the learned potential PET-MAD (113 atoms): 1,466 s on 16 vCPUs (Intel Xeon).", "a search for a step's saddles with the learned potential PET-MAD (113 atoms): 1,169 s on 16 vCPUs (AMD EPYC).", "rev-vdW-DF2 search for a saddle and its ends in our DFT code, with the learned potential PET-MAD choosing the steps, 2 runs (113 atoms): 742 to 1,116 s each on 16 vCPUs (AMD EPYC).", "rev-vdW-DF2 relaxation of a slab in our DFT code (108 atoms): 56 s on 16 vCPUs (AMD EPYC).", "rev-vdW-DF2 single point on a slab in our DFT code, with a search for lower electronic states, 3 runs (108 to 113 atoms): 35 to 1,023 s each on 16 vCPUs (AMD EPYC, Intel Xeon).", "r²SCAN+rVV10 single point on a slab in our DFT code, with a search for lower electronic states, 2 runs (108 to 113 atoms): 332 to 827 s each on 16 vCPUs (Intel Xeon).", "optB88-vdW single point on a slab in our DFT code, with a search for lower electronic states, 2 runs (108 to 113 atoms): 86 to 247 s each on 16 vCPUs (AMD EPYC, Intel Xeon).", "RPBE single point on a slab in our DFT code, with a search for lower electronic states, 2 runs (108 to 113 atoms): 51 to 180 s each on 16 vCPUs (AMD EPYC, Intel Xeon).", "searches for saddles and their ends with a learned potential, and not DFT (113 atoms): 22 s on one shared H100.", "rev-vdW-DF2 force constants of an adsorbate by finite differences in our DFT code (113 atoms): 571 s on 16 vCPUs (AMD EPYC)."]}